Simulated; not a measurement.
{"formula": "Cs2LiFe(CN)6", "space_group": "Fm-3m", "property": "band gap and magnetic moments under pressure", "method": {"name": "r²SCAN, from cells of slightly less and more volume with the shape and atoms relaxed, at 0 K", "program": "dft", "known_error": "In our tests of r²SCAN on nine mostly stiff crystals without moments, the gap's dE/d ln V was on average 1.0 eV from the measured one and its dE/dP 7 meV per GPa, though a soft crystal's error per GPa can be many times that, and those tests say nothing of a magnet's slopes."}, "notes": ["The remaining notes are on the crystal's structure and ground state.", "r²SCAN can choose the wrong magnetic order, or give one to a crystal that really has none."], "caution": "Some of these results are doubtful; see the notes after them.", "structure": {"cell": {"a": 10.53}, "sites": [["Cs", "8c", 0.25, 0.25, 0.25], ["Li", "4a", 0, 0, 0], ["Fe", "4b", 0.5, 0.5, 0.5], ["C", "24e", 0.3189, 0, 0], ["N", "24e", 0.2084, 0, 0]], "relaxed_in": "r²SCAN", "starting_structure": "a measured one from the Crystallography Open Database"}, "values": {"gap_slope_with_pressure_meV_per_GPa": -59.6, "gap_slope_with_log_volume_eV": 1.65, "least_direct_gap_slope_with_log_volume_eV": 0.82, "log_moment_slope_with_log_volume": 0.05, "hydrostatic_bulk_modulus_GPa": 27.7}, "ground_state": {"method": "r²SCAN", "program": "dft", "energy_above_hull_meV_per_atom": 117, "band_gap_eV": 0.71, "magnetic_order": "ferromagnetic", "kind_of_order_is_decided_in_this_method": false}, "notes_on_the_results": {"notes": ["With 2% less and more volume (steps of 0.02 in ln V), and the shape and atoms relaxed, in the same magnetic order, the pressure changes by +0.59 and −0.52 GPa, which is a bulk modulus of 27.7 GPa.", "The r²SCAN gap changes by −34 meV when squeezed and by +32 meV when stretched, so dE/d ln V is 1.65 eV and dE/dP is −59.6 meV per GPa.", "The least direct gap changes by −17 meV when squeezed and by +16 meV when stretched, so its dE/d ln V is 0.82 eV and its dE/dP is −29.5 meV per GPa.", "The integral of the spin density's size, which is 0.09 μB per atom, changes by −0.10% when squeezed and by +0.09% when stretched, so d ln m/d ln V is 0.05. The net moment doesn't change.", "Its elastic constants didn't settle whether the structure is mechanically stable, and these results are for it with its symmetry kept.", "A slope of under 1 eV in the volume is within the method's error, so even its sign is unsure.", "The remaining notes are on the crystal's structure and ground state.", "Learned potentials relaxed some other structures of this formula and put them higher, and DFT didn't calculate them, so one may still be lower.", "The magnetic order is undecided, since the lowest states are too close to rank with confidence.", "The gap depends on the order: in r²SCAN and on the same k-points, another state, with opposed spins and no net moment, has a gap that is 0.13 eV wider.", "A distortion to a lower symmetry strains the crystal by up to 1.3% and shifts atoms by up to 0.03 Å, which is averaged out in the structure that is given.", "Without a U, the gap in r²SCAN of a compound with moments on an open d shell can be several times too narrow."]}, "run_times": {"this_property": ["r²SCAN relaxation in a fixed cell, 7 runs (32 atoms, 64 k-points, spin-polarised): from 17 s (4 steps) to 28 s (5 steps) on 16 vCPUs (AMD EPYC), summing to 2.4 min.", "r²SCAN single point, 3 runs (16 atoms, 5×5×5 k-mesh, spin-polarised): 11 to 12 s each on 4 vCPUs (AMD EPYC), summing to 34 s.", "r²SCAN single point with band energies, 3 runs (16 atoms, 5×5×5 k-mesh, bands at 15 k-points, spin-polarised): 8 to 10 s each on 16 vCPUs (AMD EPYC), summing to 28 s.", "Together these used 49 vCPU-minutes."]}}